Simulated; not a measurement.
{"material": "Ti₂In₅ on GaN(10-10)", "family": "contacts to nitride semiconductors", "design": {"semiconductor": "GaN", "face": "(10-10)", "contact": "Ti2In5"}, "name": "Ti₂In₅ on GaN(10-10)", "semiconductor": "GaN", "semiconductor_face": "(10-10)", "contact": "Ti2In5", "contact_structure": "relaxed from COD 7222709", "contact_space_group": "P4/mbm", "spin": "none, so any magnetic order is left out", "terminating_element": null, "segregated_element": null, "method": "Periodic cells of alternating semiconductor and contact, each with two interfaces and its own orientation of the contact, which takes the strain. The learned potential PET-MAD chose each cell's endings and arrangement. Our DFT code then relaxed all but the semiconductor's middle in r²SCAN (PAW, 480 eV). A barrier joins r²SCAN's Fermi level to the bulk's HSE06 band edges through the electrostatic potential in that middle, with spin–orbit coupling in the valence edge. It and the interface energy are means of the cell's two interfaces. The interface energy is against the bulk semiconductor and the strained contact, whose strain energy is the learned potential's, at the chemical potentials given, which are in the middle of any range that is left free, and against the pure element for any added atoms. That with no reservoir has each cell at the potentials that favour it least, of those that the two crystals allow. A relaxation has settled once its forces are under 0.12 eV/Å and the next step promises under 0.03 eV, or once they are under 0.35 eV/Å and two steps have gained under 0.03 eV.", "check_against_measurements": {"summary": "This method failed its comparison with measurements on such contacts. Against published electron barriers of 13 contacts on GaN and AlN, it was 1.16 eV off (root mean square), though studies of n-type and p-type layers differ by more than that among themselves. Within one study, the difference between two contacts was 1.00 eV off, which is worse than the 0.42 eV of predicting none. AlGaN₂, BN, most compounds and interface energies are unchecked. That comparison came before the search was made to favour stoichiometric faces, and a rerun of most of its cases was still worse than predicting none. The calculated gaps of GaN and AlN are 3.15 and 5.61 eV, against a measured 3.43 (Liu et al., MRS Proceedings) and 6.02 (Physical Review B 82, 075208, 2010). So these values are this method's, and aren't known to be a real contact's.", "properties": {}}, "notes": ["every interface is clean and at 0 K; the search lets the outer 3 to 4 Å of each crystal mix, which for a reactive metal can take up most or all of the contact, as that may be only 11 Å thick", "the search is short and can miss the lowest arrangement, and the barriers have no image lowering or band bending", "the k-mesh is shifted to leave out the zone's centre, so states at a band's very edge aren't sampled; a negative barrier means that the Fermi level lies in the band, and its size is rough", "VASP supplied the band edges' small steps from the k-mesh to the true extrema, and the spin–orbit shift", "in choosing the cells, any more or less N than a stoichiometric face has was priced at whichever end of the semiconductor's range of chemical potentials favours it least"], "caution": "Some of these results are doubtful; see the notes after them.", "electron_barrier_eV": 0.87, "hole_barrier_eV": 2.28, "hse06_band_gap_eV": 3.15, "interface_energy_J_per_m2": 0.53, "interface_energy_with_no_reservoir_J_per_m2": 0.86, "values_are": "means over the cells", "cells_without_a_result": 0, "barrier_standard_error_eV": 0.27, "barrier_standard_error_is": "from the 0.27 eV by which such a contact's cells usually scatter", "chemical_potentials_against_the_elements_eV": {"Ga": -0.65, "N": -0.65, "Ti": -0.43, "In": -0.17}, "cells": [{"contact_face": "(100)", "contact_strains_percent": [6.8, 3.5], "area_angstrom2": 66.2, "formula": "Ga70In34N72Ti17", "electron_barrier_eV": 0.87, "hole_barrier_eV": 2.28, "interface_energy_J_per_m2": 0.53, "rough_electron_barriers_at_the_semiconductors_upper_and_lower_faces_from_the_field_in_its_middle_eV": [1.09, 0.65], "k_mesh": [4, 4, 1], "largest_force_eV_per_angstrom": 0.085, "relaxation_settled": true, "thickest_mixed_layer_angstrom": 2.5, "contact_atoms": 51, "contact_atoms_over_3.6_angstrom_from_the_semiconductors": 29, "structure_from_the_learned_potential": {"lattice_angstrom": [[6.377, 0.0, 0.0], [0.0, 10.388, 0.0], [-3.057, 2.159, 42.345]], "species": ["In", "In", "In", "In", "In", "In", "Ga", "In", "In", "Ti", "Ti", "Ti", "Ti", "N", "N", "Ga", "Ti", "Ga", "N", "Ga", "N", "N", "Ga", "N", "N", "N", "Ga", "N", "Ga", "Ga", "N", "N", "Ga", "N", "N", "Ga", "Ga", "Ga", "N", "Ga", "Ga", "N", "N", "Ga", "Ga", "N", "N", "N", "N", "N", "Ga", "Ga", "Ga", "Ga", "Ga", "N", "Ga", "N", "Ga", "N", "Ga", "N", "Ga", "N", "Ga", "N", "Ga", "N", "Ga", "N", "Ga", "N", "Ga", "N", "Ga", "N", "Ga", "N", "Ga", "N", "Ga", "N", "Ga", "N", "Ga", "N", "Ga", "N", "Ga", "N", "Ga", "N", "Ga", "N", "Ga", "N", "Ga", "N", "Ga", "N", "Ga", "N", "Ga", "N", "Ga", "N", "Ga", "N", "Ga", "N", "Ga", "N", "Ga", "N", "Ga", "N", "Ga", "N", "Ga", "Ga", "Ga", "Ga", "N", "N", "N", "N", "Ga", "Ga", "N", "N", "N", "N", "Ga", "Ga", "N", "N", "Ga", "Ga", "Ga", "Ga", "N", "N", "Ga", "N", "N", "N", "Ga", "N", "Ga", "Ga", "N", "Ga", "Ga", "N", "N", "In", "In", "Ti", "Ti", "Ti", "Ti", "In", "In", "In", "In", "In", "In", "In", "In", "Ti", "Ti", "In", "In", "In", "In", "Ti", "Ti", "In", "In", "In", "In", "In", "In", "Ti", "Ti", "In", "In", "In", "In", "Ti", "Ti", "In", "In"], "cartesian_positions_angstrom": [[4.653, 8.114, -16.9], [1.431, 8.119, -16.92], [4.762, 5.172, -15.925], [1.467, 5.117, -15.974], [1.417, 0.684, -15.277], [4.788, 0.633, -15.27], [6.355, 7.468, -14.572], [3.15, 8.501, -14.381], [3.098, 3.104, -14.276], [3.293, 5.763, -13.116], [0.083, 5.149, -13.063], [3.118, 0.635, -12.888], [6.306, 10.377, -12.86], [6.3, 8.468, -12.723], [1.593, 5.895, -12.017], [1.341, 2.754, -12.051], [1.623, 7.866, -11.984], [4.969, 2.746, -12.053], [4.894, 5.75, -12.024], [4.626, 7.817, -11.917], [1.484, 0.636, -11.878], [4.772, 0.658, -11.88], [1.606, 5.184, -10.125], [1.585, 3.242, -10.15], [4.777, 3.228, -10.144], [1.615, 8.42, -10.112], [4.803, 5.165, -10.12], [4.785, 8.42, -10.072], [1.58, 10.393, -10.03], [4.771, 10.378, -10.036], [3.203, 5.819, -9.234], [0.013, 5.822, -9.219], [3.181, 2.595, -9.228], [3.176, 0.634, -9.173], [6.365, 0.634, -9.161], [6.371, 2.596, -9.194], [0.001, 7.767, -9.168], [3.207, 7.767, -9.151], [3.185, 3.226, -7.388], [3.193, 5.176, -7.356], [0.005, 5.182, -7.348], [6.375, 3.231, -7.371], [0.004, 8.421, -7.358], [3.184, 10.384, -7.316], [6.373, 10.38, -7.311], [3.187, 8.424, -7.348], [4.784, 5.827, -6.453], [1.6, 5.826, -6.453], [4.778, 0.638, -6.43], [1.59, 0.638, -6.428], [4.778, 2.596, -6.439], [1.596, 2.595, -6.438], [4.785, 7.782, -6.423], [1.595, 7.78, -6.422], [4.782, 0.0, -4.581], [4.783, 8.432, -4.604], [4.783, 5.193, -4.592], [4.781, 3.238, -4.61], [1.594, 0.0, -4.581], [1.594, 8.432, -4.603], [1.596, 5.192, -4.592], [1.594, 3.238, -4.61], [3.188, 7.792, -3.682], [3.188, 5.836, -3.682], [3.188, 2.599, -3.682], [3.188, 0.642, -3.682], [6.377, 7.792, -3.682], [6.377, 5.836, -3.682], [6.377, 2.599, -3.682], [6.377, 0.642, -3.682], [6.377, 0.002, -1.841], [6.377, 8.433, -1.841], [6.377, 5.196, -1.841], [6.377, 3.239, -1.841], [3.188, 0.002, -1.841], [3.188, 8.433, -1.841], [3.188, 5.196, -1.841], [3.188, 3.239, -1.841], [4.783, 7.792, -0.92], [4.783, 5.836, -0.92], [4.783, 2.599, -0.92], [4.783, 0.642, -0.92], [1.594, 7.792, -0.92], [1.594, 5.836, -0.92], [1.594, 2.599, -0.92], [1.594, 0.642, -0.92], [1.594, 0.002, 0.92], [1.594, 8.433, 0.92], [1.594, 5.196, 0.92], [1.594, 3.239, 0.92], [4.783, 0.002, 0.92], [4.783, 8.433, 0.92], [4.783, 5.196, 0.92], [4.783, 3.239, 0.92], [6.377, 7.792, 1.841], [6.377, 5.836, 1.841], [6.377, 2.599, 1.841], [6.377, 0.642, 1.841], [3.188, 7.792, 1.841], [3.188, 5.836, 1.841], [3.188, 2.599, 1.841], [3.188, 0.642, 1.841], [3.188, 0.002, 3.682], [3.188, 8.433, 3.682], [3.188, 5.196, 3.682], [3.188, 3.239, 3.682], [6.377, 0.002, 3.682], [6.377, 8.433, 3.682], [6.377, 5.196, 3.682], [6.377, 3.239, 3.682], [1.595, 7.798, 4.607], [1.594, 5.84, 4.602], [1.595, 2.596, 4.582], [1.594, 0.64, 4.599], [4.783, 7.797, 4.604], [4.782, 5.842, 4.602], [4.783, 2.594, 4.574], [4.782, 0.639, 4.599], [1.595, 5.199, 6.428], [4.783, 5.204, 6.428], [4.783, 10.383, 6.43], [1.595, 10.388, 6.432], [4.783, 3.248, 6.407], [1.595, 3.241, 6.425], [4.783, 8.428, 6.47], [1.595, 8.432, 6.472], [6.364, 2.587, 7.296], [3.202, 2.587, 7.297], [6.375, 0.632, 7.348], [3.191, 0.631, 7.348], [3.186, 5.847, 7.358], [0.002, 5.847, 7.358], [6.378, 7.8, 7.392], [3.189, 7.8, 7.392], [6.359, 3.264, 9.132], [3.208, 3.263, 9.133], [3.188, 5.216, 9.174], [0.002, 5.216, 9.174], [6.37, 10.373, 9.193], [3.199, 10.373, 9.193], [6.375, 8.415, 9.282], [3.194, 8.415, 9.282], [1.594, 2.552, 9.895], [1.595, 0.64, 10.039], [4.784, 0.647, 10.048], [4.783, 5.859, 10.113], [4.784, 2.59, 10.082], [1.595, 5.859, 10.126], [1.597, 7.823, 10.217], [4.785, 7.811, 10.232], [1.591, 3.136, 11.74], [4.784, 4.886, 11.762], [1.596, 5.185, 11.916], [1.6, 8.322, 12.162], [4.789, 8.286, 12.169], [1.597, 0.367, 12.247], [4.788, 0.505, 12.284], [3.2, 3.003, 12.746], [6.36, 3.008, 12.752], [6.362, 8.427, 13.259], [3.21, 8.427, 13.26], [6.36, 5.567, 14.177], [3.212, 5.562, 14.179], [1.596, 2.836, 15.122], [4.78, 2.851, 15.153], [4.798, 10.197, 15.361], [1.61, 10.194, 15.363], [4.777, 7.296, 16.177], [1.59, 7.268, 16.169], [3.188, 1.56, 17.281], [0.013, 1.559, 17.279], [4.794, 4.435, 17.64], [1.604, 4.421, 17.617], [4.792, 9.545, 18.426], [1.603, 9.537, 18.42], [3.192, 6.903, 18.736], [0.002, 6.903, 18.735], [4.786, 2.018, 19.722], [1.598, 2.018, 19.722], [4.795, 5.095, 20.497], [1.611, 5.092, 20.486], [4.768, 8.039, 21.172], [1.577, 8.032, 21.171], [3.195, 3.14, 21.982], [0.016, 3.144, 21.979], [4.808, 0.47, 22.43], [1.625, 0.469, 22.431], [4.803, 5.794, 23.459], [1.597, 5.791, 23.462], [3.175, 8.344, 23.762], [0.002, 8.366, 23.766], [4.8, 2.895, 24.321], [1.58, 2.888, 24.336]]}, "structure_relaxed_in_r2scan": {"lattice_angstrom": [[6.377, 0.0, 0.0], [0.0, 10.388, 0.0], [-3.011, 2.059, 42.293]], "species": ["In", "In", "In", "In", "In", "In", "Ga", "In", "In", "Ti", "Ti", "Ti", "Ti", "N", "N", "Ga", "Ti", "Ga", "N", "Ga", "N", "N", "Ga", "N", "N", "N", "Ga", "N", "Ga", "Ga", "N", "N", "Ga", "N", "N", "Ga", "Ga", "Ga", "N", "Ga", "Ga", "N", "N", "Ga", "Ga", "N", "N", "N", "N", "N", "Ga", "Ga", "Ga", "Ga", "Ga", "N", "Ga", "N", "Ga", "N", "Ga", "N", "Ga", "N", "Ga", "N", "Ga", "N", "Ga", "N", "Ga", "N", "Ga", "N", "Ga", "N", "Ga", "N", "Ga", "N", "Ga", "N", "Ga", "N", "Ga", "N", "Ga", "N", "Ga", "N", "Ga", "N", "Ga", "N", "Ga", "N", "Ga", "N", "Ga", "N", "Ga", "N", "Ga", "N", "Ga", "N", "Ga", "N", "Ga", "N", "Ga", "N", "Ga", "N", "Ga", "N", "Ga", "N", "Ga", "Ga", "Ga", "Ga", "N", "N", "N", "N", "Ga", "Ga", "N", "N", "N", "N", "Ga", "Ga", "N", "N", "Ga", "Ga", "Ga", "Ga", "N", "N", "Ga", "N", "N", "N", "Ga", "N", "Ga", "Ga", "N", "Ga", "Ga", "N", "N", "In", "In", "Ti", "Ti", "Ti", "Ti", "In", "In", "In", "In", "In", "In", "In", "In", "Ti", "Ti", "In", "In", "In", "In", "Ti", "Ti", "In", "In", "In", "In", "In", "In", "Ti", "Ti", "In", "In", "In", "In", "Ti", "Ti", "In", "In"], "cartesian_positions_angstrom": [[4.631, 8.092, -16.922], [1.344, 8.134, -16.955], [4.709, 5.12, -16.001], [1.458, 5.195, -15.929], [1.441, 0.653, -15.251], [4.761, 0.501, -15.26], [6.267, 7.516, -14.567], [3.041, 8.45, -14.497], [3.24, 3.133, -14.178], [3.224, 5.829, -13.12], [0.009, 5.13, -13.089], [3.123, 0.56, -12.878], [6.315, 10.427, -12.87], [6.261, 8.525, -12.722], [1.592, 5.933, -12.021], [1.35, 2.763, -12.085], [1.638, 7.957, -12.023], [5.014, 2.712, -12.069], [4.842, 5.776, -12.022], [4.533, 7.924, -11.911], [1.51, 0.617, -11.852], [4.778, 0.656, -11.847], [1.604, 5.208, -10.161], [1.594, 3.255, -10.155], [4.792, 3.236, -10.148], [1.615, 8.424, -10.09], [4.797, 5.183, -10.152], [4.786, 8.441, -10.037], [1.595, 10.39, -10.026], [4.781, 10.389, -10.031], [3.2, 5.83, -9.224], [0.011, 5.831, -9.219], [3.19, 2.608, -9.25], [3.185, 0.651, -9.151], [6.379, 0.652, -9.143], [6.384, 2.612, -9.21], [0.005, 7.776, -9.188], [3.2, 7.78, -9.156], [3.191, 3.234, -7.382], [3.194, 5.184, -7.374], [0.007, 5.192, -7.37], [6.38, 3.24, -7.364], [0.009, 8.428, -7.345], [3.189, 10.391, -7.322], [6.379, 10.386, -7.32], [3.19, 8.432, -7.329], [4.786, 5.832, -6.45], [1.601, 5.831, -6.449], [4.784, 0.644, -6.42], [1.596, 0.645, -6.418], [4.782, 2.602, -6.449], [1.6, 2.602, -6.448], [4.79, 7.787, -6.431], [1.597, 7.786, -6.426], [4.783, 0.001, -4.589], [4.784, 8.432, -4.596], [4.783, 5.194, -4.604], [4.782, 3.239, -4.604], [1.594, 0.001, -4.588], [1.594, 8.433, -4.592], [1.595, 5.194, -4.602], [1.595, 3.239, -4.604], [3.188, 7.792, -3.682], [3.188, 5.836, -3.682], [3.188, 2.599, -3.682], [3.188, 0.642, -3.682], [6.377, 7.792, -3.682], [6.377, 5.836, -3.682], [6.377, 2.599, -3.682], [6.377, 0.642, -3.682], [6.377, 0.002, -1.841], [6.377, 8.433, -1.841], [6.377, 5.196, -1.841], [6.377, 3.239, -1.841], [3.188, 0.002, -1.841], [3.188, 8.433, -1.841], [3.188, 5.196, -1.841], [3.188, 3.239, -1.841], [4.783, 7.792, -0.92], [4.783, 5.836, -0.92], [4.783, 2.599, -0.92], [4.783, 0.642, -0.92], [1.594, 7.792, -0.92], [1.594, 5.836, -0.92], [1.594, 2.599, -0.92], [1.594, 0.642, -0.92], [1.594, 0.002, 0.92], [1.594, 8.433, 0.92], [1.594, 5.196, 0.92], [1.594, 3.239, 0.92], [4.783, 0.002, 0.92], [4.783, 8.433, 0.92], [4.783, 5.196, 0.92], [4.783, 3.239, 0.92], [6.377, 7.792, 1.841], [6.377, 5.836, 1.841], [6.377, 2.599, 1.841], [6.377, 0.642, 1.841], [3.188, 7.792, 1.841], [3.188, 5.836, 1.841], [3.188, 2.599, 1.841], [3.188, 0.642, 1.841], [3.188, 0.002, 3.682], [3.188, 8.433, 3.682], [3.188, 5.196, 3.682], [3.188, 3.239, 3.682], [6.377, 0.002, 3.682], [6.377, 8.433, 3.682], [6.377, 5.196, 3.682], [6.377, 3.239, 3.682], [1.594, 7.802, 4.614], [1.594, 5.846, 4.586], [1.594, 2.597, 4.596], [1.594, 0.643, 4.597], [4.783, 7.801, 4.612], [4.783, 5.846, 4.589], [4.783, 2.596, 4.584], [4.783, 0.642, 4.596], [1.594, 5.209, 6.422], [4.783, 5.216, 6.428], [4.783, 10.399, 6.45], [1.594, 10.404, 6.451], [4.783, 3.26, 6.4], [1.594, 3.251, 6.424], [4.783, 8.444, 6.459], [1.594, 8.447, 6.46], [6.358, 2.603, 7.318], [3.207, 2.603, 7.318], [6.376, 0.652, 7.358], [3.189, 0.652, 7.358], [3.184, 5.866, 7.33], [0.005, 5.866, 7.33], [6.377, 7.821, 7.393], [3.188, 7.821, 7.393], [6.35, 3.282, 9.134], [3.216, 3.282, 9.134], [3.176, 5.229, 9.157], [0.014, 5.229, 9.158], [6.368, 10.419, 9.239], [3.198, 10.419, 9.239], [6.373, 8.461, 9.254], [3.192, 8.461, 9.254], [1.595, 2.587, 9.91], [1.595, 0.681, 10.097], [4.783, 0.666, 10.101], [4.783, 5.896, 10.023], [4.783, 2.611, 10.157], [1.595, 5.909, 10.081], [1.594, 7.859, 10.18], [4.783, 7.836, 10.188], [1.595, 3.325, 11.697], [4.781, 5.045, 11.721], [1.601, 5.354, 11.933], [1.593, 8.287, 12.112], [4.782, 8.14, 12.129], [1.592, 0.465, 12.363], [4.784, 0.569, 12.394], [3.212, 3.199, 12.669], [6.357, 3.198, 12.668], [6.357, 8.427, 13.19], [3.206, 8.434, 13.19], [6.412, 5.451, 14.442], [3.165, 5.452, 14.444], [1.596, 2.571, 15.005], [4.784, 2.618, 15.062], [4.781, 9.998, 15.38], [1.594, 9.977, 15.41], [4.79, 7.182, 16.228], [1.604, 7.139, 16.277], [3.181, 1.486, 17.266], [0.008, 1.488, 17.257], [4.778, 4.3, 17.587], [1.588, 4.268, 17.549], [4.785, 9.507, 18.425], [1.597, 9.499, 18.431], [3.22, 6.841, 18.79], [-0.016, 6.853, 18.778], [4.792, 1.959, 19.717], [1.594, 1.954, 19.717], [4.812, 5.027, 20.474], [1.595, 5.018, 20.436], [4.794, 8.001, 21.144], [1.583, 7.986, 21.143], [3.195, 3.111, 21.977], [0.027, 3.08, 21.991], [4.773, 0.424, 22.407], [1.582, 0.414, 22.409], [4.774, 5.722, 23.436], [1.58, 5.708, 23.406], [3.171, 8.275, 23.702], [-0.016, 8.256, 23.76], [4.811, 2.849, 24.323], [1.61, 2.838, 24.328]]}}], "notes_on_the_results": {"notes": ["in its cell the two crystals have mixed, so the interface isn't abrupt: the barrier there is that of the mixed layer found, and not of the contact's own crystal and face, and the interface energy includes the heat of that reaction, as far as this thin cell and short search let it go", "the search could add or remove atoms at the chemical potentials given, as if from a reservoir, and the interface energy includes what that gained; had the two crystals been their only source, with pure elements left over, the same cells would give 0.86 J/m², or less if those elements reacted in turn"]}, "run_times": ["structure search with the learned potential PET-MAD (193 atoms): 1,064 s on 16 vCPUs (AMD EPYC).", "r²SCAN relaxation in our DFT code (193 atoms): 380 s on 16 vCPUs (AMD EPYC).", "r²SCAN single point in our DFT code (193 atoms): 517 s on 60 vCPUs (AMD EPYC)."]}